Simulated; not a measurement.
{"formula": "TiCo4Ga3", "space_group": "I4/mmm", "property": "orbital make-up of the electronic states", "method": {"name": "r²SCAN, with Löwdin's projections of the states", "program": "our DFT code", "known_error": "In our tests on 61 crystals, our DFT code and VASP agreed within 0.05 eV on a centre and 1 point on a share nine times in ten, but another choice of orbitals often changes a share by 10 to 60% of itself, and typically moves a centre by 0.1 eV, or by 0.3 for an early metal's d and 0.7 for a metal's p."}, "notes": ["Our DFT code projects the states on free atoms' orbitals, made orthogonal by Löwdin's method, and our own script averages over energy, so counts and shares are approximate.", "A shell's centre is the mean energy of the middle 80% of its filled states, over all its element's atoms, and its marks are the means around their 10% and 90% points. Its count includes its share of the bonds, so a formally empty shell has one too.", "Energies are from the Fermi level, and states are counted down to −12 eV, or −17 for Ti 3d, Ga 4s and Ga 4p. A shell may have gaps between its marks, so its centre is a mean and needn't be a level. Weight in a distant band can pull a mark far out, and the centre too.", "Densities of states are of both spins, and are converged to about 5%, except beside narrow peaks and in dips. Those at the Fermi level are averaged over about 0.1 eV, so beside a steep edge they take in its tail.", "The rest of the states lies in shells that aren't named, such as most elements' outer s, or in no orbital, as between the atoms. Most metals' empty p shells aren't projected on, so their neighbours' counts and shares take in part of that weight.", "The remaining notes are on the crystal's structure and ground state.", "r²SCAN puts the magnetic metals Cr, Fe and Co too low in energy beside many of their compounds, so one that has been made can seem unstable, most of all where that element is among its competing phases.", "r²SCAN can give a metal moments that are too large, or that the real one lacks, and can choose the wrong order."], "values": {"filled_shells": {"Ti 3d": {"electrons_per_atom": 2.9, "centre_eV": -2.57, "lower_mark_eV": -5.2, "upper_mark_eV": -1.0}, "Co 3d": {"electrons_per_atom": 7.9, "centre_eV": -2.15, "lower_mark_eV": -3.9, "upper_mark_eV": -1.0}, "Ga 4s": {"electrons_per_atom": 1.1, "centre_eV": -7.77, "lower_mark_eV": -10.5, "upper_mark_eV": -4.1}, "Ga 4p": {"electrons_per_atom": 2.5, "centre_eV": -4.28, "lower_mark_eV": -8.5, "upper_mark_eV": -1.5}}, "states_at_the_fermi_level_per_eV_per_atom": 0.28, "mean_states_per_eV_per_atom_in_ranges_from_the_fermi_level": {"−1.5 to 0 eV": 0.94, "−0.3 to 0 eV": 0.29, "0 to 0.3 eV": 0.31, "0 to 1.5 eV": 0.59}, "shares_at_the_fermi_level_percent": {"Co 3d": 58, "Ga 4p": 16, "Ti 3d": 15, "Ga 4s": 2, "the rest": 9}, "states_at_the_fermi_level_per_eV_per_atom_of_its_element": {"Ti 3d": 0.34, "Co 3d": 0.33, "Ga 4s": 0.017, "Ga 4p": 0.12}}, "structure": {"cell": {"a": 4.118, "c": 11.312}, "sites": [["Ti", "2a", 0, 0, 0], ["Co", "8g", 0, 0.5, 0.1271], ["Ga", "2b", 0, 0, 0.5], ["Ga", "4e", 0, 0, 0.2494]], "relaxed_in": "r²SCAN", "starting_structure": "a calculated one from the Alexandria database"}, "ground_state": {"method": "r²SCAN", "program": "our DFT code", "energy_above_hull_meV_per_atom": 5, "magnetic_order": "antiferromagnetic"}, "notes_on_the_results": {"notes": ["Within 1.5 eV of the Fermi level the density of states, per eV and atom and averaged over about 0.1 eV, is highest (2.17) at −1.45 eV. It stays above half of that from −2.43 to −1.07 eV, which reaches beyond those 1.5 eV. Within 1.5 eV of the Fermi level it is lowest (0.28) at the Fermi level."]}, "run_times": {"this_property": ["Our DFT code, r²SCAN single point with density of states (8 atoms, 9×9×9 k-mesh, 17×17×17 k-mesh for the density of states, spin-polarised): 82 s on 16 vCPUs (AMD EPYC)."]}}